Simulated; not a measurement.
{"formula": "FeNiPt", "space_group": "Cm", "property": "magnetocrystalline anisotropy and orbital moments", "method": {"name": "r²SCAN with spin–orbit coupling, in the projected form, by second variation, summed by tetrahedra, without the spins' canting", "program": "dft", "known_error": "On 20 ferromagnetic metals in our tests, given their measured structures and orders, it had the measured easy direction for 16 and the anisotropy constant within a factor of two for 10, but another order can reverse its sign. r²SCAN has no unique form for spins that can tilt. On 60 random magnets with small cells, in the DFT code but with smearing, older PAW data and coarser k-meshes, the spin–orbit part in its multicollinear form, which we trust less, differed from the projected form's by a median of 21%, and had the other sign for 6."}, "notes": ["With so heavy an element, second variation can be a third off a self-consistent result.", "The anisotropy is for 0 K, and includes the dipolar energy. We haven't tested the orbital moments against measurements.", "An element's sites are numbered as they come in the structure.", "The remaining notes are on the crystal's structure and ground state.", "r²SCAN puts the magnetic metals Cr, Fe and Co too low in energy beside many of their compounds, so one that has been made can seem unstable, most of all where that element is among its competing phases.", "r²SCAN can give a metal moments that are too large, or that the real one lacks, and can choose the wrong order."], "caution": "Some of these results are doubtful; see the notes after them.", "values": {"anisotropy_constant_MJ_per_m3": 0.12, "anisotropy_energy_meV_per_magnetic_atom": 0.014, "easy_axis": "[−0.61 0 1]", "hard_axis": "[0.65 0 1]", "direction_is_clear_of_the_k_point_error": false, "spin_magnetisation_T": 1.3, "orbital_moments_μB": {"spins along [−0.61 0 1]": {"Fe1": 0.061, "Fe2": 0.074, "Ni1": 0.048, "Ni2": 0.05, "Pt1": 0.087, "Pt2": 0.089}, "spins along b": {"Fe1": 0.069, "Fe2": 0.065, "Ni1": 0.042, "Ni2": 0.035, "Pt1": 0.105, "Pt2": 0.098}}}, "structure": {"cell": {"a": 8.249, "b": 3.75, "c": 5.249, "beta": 108.45}, "sites": [["Fe", "2a", 0, 0, 0], ["Fe", "2a", 0.3275, 0, 0.1832], ["Ni", "2a", 0.3334, 0, 0.6769], ["Ni", "2a", 0.6597, 0, 0.335], ["Pt", "2a", 0.6724, 0, 0.8501], ["Pt", "2a", 0.9905, 0, 0.4896]], "relaxed_in": "r²SCAN", "starting_structure": "a calculated one from the Alexandria database"}, "ground_state": {"method": "r²SCAN", "program": "dft", "energy_above_hull_meV_per_atom": 65, "magnetic_order": "ferromagnetic"}, "notes_on_the_results": {"notes": ["Spin–orbit coupling is added to the collinear state by second variation. In r²SCAN the spin moments within atomic spheres are Fe1 3.25, Fe2 3.20, Ni1 0.85, Ni2 0.87, Pt1 0.40, Pt2 0.38 μB. The magnetic atoms are taken to be those of Fe1, Fe2, Ni1 and Ni2.", "The easiest direction comes out as [−0.61 0 1]. Spins along b cost 0.0143 meV per magnetic atom more, and along [0.65 0 1], the hardest, 0.3003. The barrier between the first two is K = 0.119 MJ/m³, to within about 0.155 from the k-points and how they are summed. K is too near its error, so which direction is easier isn't settled.", "In meV per magnetic atom, the energy along b less that along [−0.61 0 1] is made of +0.0133 from spin–orbit coupling in second variation with smearing, +0.0016 from removing the smearing and −0.0006 from the dipolar fields between the atoms (without a sample's shape). Half the change in each element's spin–orbit energy is Fe +0.0220, Ni +0.0375, Pt +0.0004. That splits what two elements cause together equally between them, and would add up to the first part if second order were exact. Here the shares add up to +0.0600, which is far from it, so they are at best a rough guide to which element causes the anisotropy.", "Orbital moments are means over a site's atoms, projected on orthogonalised (Löwdin) atomic orbitals, in second variation, and positive where parallel to the atom's spin.", "The anisotropy field 2|K|/M would be 0.230 T and the hardness 0.30, but no field, magnetic hardness or energy product is given as a value, since K's sign isn't settled.", "The dipolar part is summed over the spin density of the run without spin–orbit coupling. It leaves out each atom's field on itself, taking an atom to be all the points that lie nearest to it.", "In its projected form, r²SCAN sees the spin density only along the direction that is being tested, so a tilt of the spins away from that direction has no exchange field. Symmetry lets the spins cant when they lie along some of these directions. The projected form leaves out the energy of that canting, which can exceed the whole anisotropy, and reverse its sign.", "The finest k-mesh has 14,580 points. The directions' energies are summed on it by tetrahedra, which have no smearing but converge more slowly with the k-mesh. The density, the spin and orbital moments and the elements' shares have a Gaussian smearing of 0.1 eV. The PAW data and the cutoff, of 627 eV, are the defaults of the DFT code."]}, "run_times": {"this_property": ["r²SCAN single point (6 atoms, 540 k-points, spin-polarised): 34 s on 8 vCPUs (Intel Xeon).", "NumPy and SciPy, dipolar sum over the spin density: 2 s on 8 vCPUs (Intel Xeon).", "r²SCAN single point with force-theorem magnetic anisotropy, continued from the converged state, 2 runs (6 atoms, 540 k-points, spin-polarised): 5.6 min (4,320-point k-mesh for the non-self-consistent bands) and 15 min (14,580-point k-mesh for the non-self-consistent bands) on 8 vCPUs (Intel Xeon).", "Together these used 2.9 vCPU-hours."]}}